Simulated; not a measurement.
{"fragment": "HCO", "formula": "CHO", "covered_by": "Si*, 24 in the cell, or 17.7 a nm²", "face": "Mo₃Si(110)", "about": "Part of a network of reactions for the thermal atomic layer deposition of Mo3Si on itself. The slab was cut from the crystal at rev-vdW-DF2's lattice (a = 4.891 Å), and is 6.7 Å thick, with its lowest 44% of atoms held and Si outermost. In rev-vdW-DF2 it had the lowest surface energy of 15 endings of 5 low-index faces that aren't polar, each in its smallest cell, at chemical potentials midway between those of the film's equilibria with its two neighbouring solids. In rev-vdW-DF2's tests of this slab with Cl, CO and an adatom, a finer k-mesh than the energies' moved an energy of adsorption by up to 0.008 eV (0.5%), a wider cell (where the site was the same) by 0.005 eV (0.3%), and more held layers by 0.05 eV (3.1%), where the percentages are of those energies' mean size.", "method": "Plane-wave PAW DFT in our DFT code. rev-vdW-DF2 made the structures and vibrations, from starts that learned potentials proposed, and r²SCAN+rVV10, optB88-vdW and RPBE are single points on those structures. optB88-vdW is close kin to rev-vdW-DF2, so their agreement shows little. RPBE has no dispersion, so it binds large fragments too weakly, to the slab and to each other. A star marks what is adsorbed. Energies are electronic, with no zero-point energy unless they say so. PET-MAD ran with D3 dispersion. The slab is Mo48Si24, with its lowest 32 atoms held, in a cell of 1.35 nm² by 25 Å, with a dipole correction. Its k-mesh is 2×2 shifted for structures and 3×3 shifted for energies, which are extrapolated from a Gaussian smearing of 0.2 eV. Each energy had a search for lower electronic states. rev-vdW-DF2's also tested for a magnet, and the other methods have spin only where it found one. In a bond or a structure the slab's atoms are marked (s) and the layer's (l), and z is from the slab's highest atom under the layer alone. Atoms count as bonded within 1.22 times the sum of their covalent radii plus 0.1 Å, and hollows of different stacking aren't told apart. Wavenumbers are with the slab held still, so by the reduced mass the stretch of a bond to one of its atoms is too low, by up to about half where that atom is much the lighter. The layer is held still too, so the stretch of a heavy atom's bond to one of its light atoms can be several times too low. The layer serves as the surface. Its atoms stay near their places in the lowest arrangement found in which all touch the slab, and none of the slab's moves by over about 1.8 Å. Each energy is taken against that layer alone. Whatever the equation names is added to the whole layer. Whether such a layer would form, or last at a process's temperature, isn't tested here.", "the_layer_alone_in_rev-vdW-DF2": {"copies_by_their_bonds": {"Si to 1 Si": 7, "Si to 3 Mo and 2 Si": 5, "Si to 2 Mo and 2 Si": 4, "Si to 1 Mo": 3, "Si to 2 Mo and 1 Si": 2, "Si to 3 Mo and 1 Si": 2, "Si to 3 Mo and 3 Si": 1}, "contacts_of_bonding_length_between_copies": {"Si–Si": 40}}, "known_errors": ["Against 9 binding energies of H, O and small molecules on Ru, Rh and Ir, derived from measurements, the mean absolute error was 0.33 eV (29% of the mean size) in rev-vdW-DF2, 0.49 (43%) in r²SCAN+rVV10, 0.33 (29%) in optB88-vdW and 0.29 (25%) in RPBE. In rev-vdW-DF2, all of them were too strong. RPBE's error is mostly that of NH₃ and two alkanes, which it binds too weakly or not at all. In rev-vdW-DF2, 7 differences between them of over 0.2 eV (0.61 on average) were 25% off, and 100% had the right sign. So rev-vdW-DF2 missed our pass mark (0.2 eV and 25%, with differences under 50% off and 85% right in sign). Trends between faces are barely tested. No measured case had a halogen, a precursor or a large ligand, or was on Mo or a compound.", "That check is of clean faces. Among spectators only two values were checked, water's binding among O on Ru and CO's barrier to burning among O on Rh (with 0.44 of a layer, against the measured 0.5), and the mean absolute error was 0.18 eV (20% of the mean size) in rev-vdW-DF2, 0.33 (37%) in r²SCAN+rVV10, 0.18 (21%) in optB88-vdW and 0.27 (30%) in RPBE. These are too few for a pass.", "A lower arrangement may exist. A fragment that is no step's reactant has seldom had such a start.", "Of 161 random states and tops on covered faces, a search twice as long from another seed found one lower by over 0.1 eV for 29 (18%), by 1.12 eV at most, and only a higher one for 25. It found one for 1 of the 2 that had none.", "In 14 random cases with no spin in the narrower cells, VASP's r²SCAN+rVV10 gave the saddles' heights over their two ends within 0.008 eV of this program's on average (1.0% of their mean size), and 0.04 eV at worst."], "search": "The learned potential PET-MAD relaxed 40 starts, and then 16 changes to the lowest. Another learned potential relaxed the lowest again, with more starts. DFT relaxed 2 of the proposed structures.", "reaction": "CH4(g) + H2O(g) → HCO* + 2.5 H2(g)", "its_energy_eV": {"covered": {"rev-vdW-DF2": 1.25, "r²SCAN+rVV10": 1.32, "optB88-vdW": 1.18, "RPBE": 1.84, "range": "0.66 eV, 47% of their mean size (0.14 eV without RPBE)", "signs": "agree"}, "clean": {"rev-vdW-DF2": 1.5, "r²SCAN+rVV10": 1.8, "optB88-vdW": 1.43, "RPBE": 2.18}}, "rise_from_the_clean_face_eV": {"rev-vdW-DF2": -0.25, "r²SCAN+rVV10": -0.48, "optB88-vdW": -0.26, "RPBE": -0.34, "range": "0.23 eV, 69% of their mean size (0.23 eV without RPBE)", "signs": "agree"}, "in_rev-vdW-DF2": {"bonded": "C to 2 Si; O to 1 Si", "bonded_on_the_clean_face": "C to 1 Mo and 1 Si; O to 1 Mo", "bonds_to_the_slab_Å": {"C1–Si(l)": [1.98, 2.03], "O3–Si(l)": [1.7]}, "own_bonds_Å": {"C1–H2": 1.1, "C1–O3": 1.41}, "bader_charge_e": -1.82, "bader_charges_e": {"C1": -0.56, "H2": 0.06, "O3": -1.32}, "work_function_eV": {"the_layer_alone": 4.65, "with_it": 4.5}, "structure_Å": "C1 0.00 0.00 3.46; H2 -0.27 -0.47 4.42; O3 -0.06 1.40 3.63; Si(l) -1.12 -0.88 2.02; Si(l) 1.74 -0.65 2.77; Si(l) -0.10 2.58 2.42"}, "notes_on_the_results": {"doubts": ["HCO* moves an atom of the slab or the layer by 0.9 Å, so it doesn't simply lie on the face as that was cut."]}, "run_times": ["a search for a fragment's layers with the learned potential PET-MAD (104 atoms): 2,033 s on 16 vCPUs (AMD EPYC).", "anneals by molecular dynamics, and relaxations with a learned potential, and not DFT (96 atoms): 96 s on one shared H100.", "relaxations with a learned potential, and not DFT, 2 runs (96 to 99 atoms): 3 to 11 s each on one shared H100.", "rev-vdW-DF2 relaxation of a slab in our DFT code, 7 runs (96 to 99 atoms): 106 to 300 s each on 16 vCPUs (AMD EPYC, Intel Xeon).", "rev-vdW-DF2 single point on a slab in our DFT code, with a search for lower electronic states, 4 runs (96 to 99 atoms): 51 to 938 s each on 16 vCPUs (AMD EPYC, Intel Xeon).", "a search for a fragment's poses with the learned potential PET-MAD (99 atoms): 361 s on 16 vCPUs (AMD EPYC).", "r²SCAN+rVV10 single point on a slab in our DFT code, with a search for lower electronic states, 2 runs (96 to 99 atoms): 280 to 682 s each on 16 vCPUs (AMD EPYC, Intel Xeon).", "optB88-vdW single point on a slab in our DFT code, with a search for lower electronic states, 2 runs (96 to 99 atoms): 88 to 89 s each on 16 vCPUs (AMD EPYC).", "RPBE single point on a slab in our DFT code, with a search for lower electronic states, 2 runs (96 to 99 atoms): 51 to 63 s each on 16 vCPUs (AMD EPYC, Intel Xeon).", "rev-vdW-DF2 force constants of an adsorbate by finite differences in our DFT code (99 atoms): 322 s on 16 vCPUs (AMD EPYC)."]}